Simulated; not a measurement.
{"formula": "Ba2Ir3", "space_group": "Cmce", "property": "Mössbauer parameters", "of": {"nucleus": "193Ir"}, "method": {"name": "r²SCAN", "program": "dft", "known_error": "These runs use's own PAW data, which differ from the ground state's."}, "notes": ["Spin–orbit coupling is left out, which can move the gradients at and beside Ir. In our tests it moved some heavy elements' by next to nothing, and Bi's in Bi₂Se₃ by over half.", "Where the asymmetry is near 1, the signs and Vzz's axis say little."], "caution": "The crystal's structure or ground state is in some doubt; see the notes after the results.", "structure": {"cell": {"a": 5.182, "b": 11.478, "c": 8.369}, "sites": [["Ba", "8f", 0, 0.156, 0.4086], ["Ir", "4a", 0, 0, 0], ["Ir", "8e", 0.25, 0.4227, 0.25]], "relaxed_in": "r²SCAN", "starting_structure": "a calculated one from the Alexandria database"}, "values": {"sites": {"Ir1": {"isomer_shift_mm_per_s": 1.65, "quadrupole_splitting_mm_per_s": 4.17, "Vzz_1e21_V_per_m2": 24.8, "asymmetry": 0.75, "Vzz_axis": "at 89° to its shortest bond (to Ir)"}, "Ir2": {"isomer_shift_mm_per_s": 2.03, "quadrupole_splitting_mm_per_s": 2.55, "Vzz_1e21_V_per_m2": 14.7, "asymmetry": 0.89, "Vzz_axis": "along b"}}, "mean_isomer_shift_mm_per_s": 1.9}, "ground_state": {"method": "r²SCAN", "program": "dft", "energy_above_hull_meV_per_atom": 93, "magnetic_order": "none"}, "notes_on_the_results": {"notes": ["The parameters are for atoms at rest. Velocities are for the γ ray of 73 keV. The splitting has the sign of eQVzz, for the ground level's tabulated quadrupole moment Q of +751 mb (Stone, IAEA, INDC(NDS)-0833, 2021). A site's number counts its element's sites in the structure's order.", "By Löwdin's projections in the DFT code, Ir1's d orbitals hold 7.99 electrons, and dxy + dx²−y² − (dxz + dyz)/2 − dz² is −0.22, with z along the axis of Vzz; Ir2's d orbitals hold 7.98 electrons, and dxy + dx²−y² − (dxz + dyz)/2 − dz² is −0.15, with z along the axis of Vzz. These counts move charge from anions to cations, so they compare only between sites with like neighbours, and to about 0.03 electron. A positive imbalance makes Vzz more positive, but uneven p orbitals, which aren't counted, often outweigh it.", "The isomer shift is against Ir metal, from the density at the nucleus by a straight line that is fitted to the measured shifts of 7 sites. So few sites make the known error itself unsure, and five of them are complex ions, which we calculated in salts of our own choice.", "The remaining notes are on the crystal's structure and ground state.", "Learned potentials relaxed some other structures of this formula and put them higher, and DFT didn't calculate them, so one may still be lower."]}, "run_times": {"this_property": ["r²SCAN single point with electric field gradients (10 atoms, 1,728 k-points): 2.7 min on 4 vCPUs (Intel Xeon).", "r²SCAN single point with electric field gradients on a coarser k-mesh as a check (10 atoms, 800 k-points): 56 s on 4 vCPUs (Intel Xeon).", "r²SCAN single point (10 atoms, 400 k-points): 35 s on 4 vCPUs (AMD EPYC).", "Together these used 17 vCPU-minutes."]}}